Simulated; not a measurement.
{"formula": "C8H7IO2Ru", "space_group": "P-1", "property": "effective masses", "method": {"name": "r²SCAN+rVV10 without spin–orbit coupling or phonons, as the bare bands' conductivity masses, averaged over each edge's carriers at 300 K", "program": "The DFT code and BoltzTraP2 26.3.1"}, "notes": ["A carrier's mass is the harmonic mean over directions.", "The distance to the next band is the least at one k-point, among the states within 0.1 eV of the edge.", "A density-of-states mass gives the effective density of states at 300 K, and can lie under the conductivity mass where a band isn't parabolic.", "Spin–orbit coupling on its heavy atoms can change the masses markedly.", "Values are capped at 50 mₑ. A heavier mass is only rough, and the interpolation's noise can make it far too light.", "Coordinates of k are in the reciprocal axes of the conventional cell.", "The remaining notes are on the crystal's structure and ground state.", "In a crystal of molecules, the gap in r²SCAN+rVV10 was typically 35 to 45% narrower than by G₀W₀ in our tests."], "caution": "Some of these results are doubtful; see the notes after them.", "structure": {"cell": {"a": 6.808, "b": 7.354, "c": 9.906, "alpha": 93.11, "beta": 95.58, "gamma": 107.79}, "sites": [["Ru", "2i", 0.0298, 0.2257, 0.23], ["H", "2i", 0.1656, 0.7961, 0.2979], ["H", "2i", 0.1628, 0.8984, 0.4643], ["H", "2i", 0.2667, 0.2803, 0.5088], ["H", "2i", 0.3272, 0.0541, 0.1051], ["H", "2i", 0.3534, 0.5751, 0.3477], ["H", "2i", 0.3861, 0.4322, 0.0978], ["H", "2i", 0.4005, 0.8931, 0.4076], ["C", "2i", 0.0972, 0.7247, 0.9331], ["C", "2i", 0.1297, 0.6629, 0.6716], ["C", "2i", 0.2491, 0.9108, 0.3763], ["C", "2i", 0.2836, 0.1024, 0.3244], ["C", "2i", 0.2903, 0.2716, 0.4026], ["C", "2i", 0.3204, 0.1512, 0.1888], ["C", "2i", 0.333, 0.427, 0.317], ["C", "2i", 0.3543, 0.3516, 0.1855], ["O", "2i", 0.1758, 0.6906, 0.0323], ["O", "2i", 0.2136, 0.5856, 0.6046], ["I", "2i", 0.2593, 0.1285, 0.7932]], "relaxed_in": "r²SCAN+rVV10", "starting_structure": "a measured one from the Crystallography Open Database"}, "values": {"electron_mass_mₑ": 2.4, "electron_masses_by_direction_mₑ": {"at 4° from [110]": 0.95, "at 2° from [1−10]": 5.1, "at 2° from the normal to the ab plane": "over 50"}, "electron_density_of_states_mass_mₑ": 4.6, "effective_density_of_conduction_states_at_300_K_per_cm3": 2.5e+20, "conduction_bottom_at": "Γ", "distance_to_the_next_conduction_band_eV": 0.01, "hole_mass_mₑ": 23, "hole_masses_by_direction_mₑ": {"at 16° from [011]": 13, "at 23° from [1−11]": 25, "at 8° from [110]": "over 50"}, "hole_density_of_states_mass_mₑ": 14, "effective_density_of_valence_states_at_300_K_per_cm3": 1.4e+21, "valence_top_at": "zone-boundary point k = (0, 0, 0.5)", "distance_to_the_next_valence_band_eV": 0.05}, "ground_state": {"method": "r²SCAN+rVV10", "program": "dft", "energy_above_hull_meV_per_atom": 166, "magnetic_order": "none"}, "notes_on_the_results": {"notes": ["The conduction band comes within 0.02 eV of its bottom at the zone-boundary point k = (0, 0, 0.5) too.", "Electrons, whose edge lies at Γ: 0.95 mₑ at 4° from [110], 5.06 at 2° from [1−10] and 83 at 2° from the normal to the ab plane, with a harmonic mean of 2.37. Their band comes within 0.02 eV of that edge at the zone-boundary point k = (0, 0, 0.5), where the gap counts as direct. Their density-of-states mass, with all bands and valleys, is 4.62 mₑ. At the edge's own wavevector, the next band lies 0.06 eV higher. Among the states within 0.1 eV of the edge, that vertical distance falls to about 0.01 eV.", "Holes, whose edge lies at the zone-boundary point k = (0, 0, 0.5): 13.4 mₑ at 16° from [011], 24.9 at 23° from [1−11] and 53 at 8° from [110], with a harmonic mean of 22.5. Their density-of-states mass, with all bands and valleys, is 14.4 mₑ. At the edge's own wavevector, the next band lies 0.16 eV lower. Among the states within 0.1 eV of the edge, that vertical distance falls to about 0.05 eV."], "on_the_method": {"known_error": "We have no test on crystals of molecules or on bands as narrow as its holes', whose masses depend strongly on the functional, and whose real carriers often hop as small polarons."}}, "run_times": {"this_property": ["r²SCAN+rVV10 single point with band energies, 6 runs (38 atoms, 24 k-points): from 11 s (bands at 1 k-point) to 83 s (bands at 320 k-points) on 16 vCPUs (Intel Xeon), summing to 4.5 min.", "BoltzTraP2, band interpolation and Boltzmann transport (38 atoms, 6 bands, 586 irreducible k-points): 6 s on 4 vCPUs (AMD EPYC).", "Together these used 72 vCPU-minutes."]}}